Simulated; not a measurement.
{"subject": "Segregation of Sn to the coincidence interface of Cu(111) with W(110)", "series": ["Guests at the coincidence interface of Cu(111) with W(110), in which the guest changes", "Sn at the interfaces of Cu (fcc), in which the other material or the faces that meet changes"], "method": "Plane-wave PAW r²SCAN, at a cutoff of 450 eV, with no spin–orbit coupling, zero-point energy or entropy. The periodic cell has 184 sites and one guest for every 1.11 nm² of the interface, 8.8 Å from its images. Its size is fixed, and its second interface, whose atoms are held, is 12.6 Å away across the Cu. The learned potential PET-MAD proposed forms at the interface from 25 starts. r²SCAN relaxed 6 of those forms, mostly the likeliest to be lowest. The perfect crystal, in a cell of 108 sites, was searched likewise. The starts had the guest both on sites and in holes, and an atom that it replaces goes to the perfect crystal. A guest beside a vacancy wasn't tried, and a large one may lie lower there. Nor was it tried on the sites of the W or inside that, where it may lie lower. Relaxations ran to 0.015 eV/Å, looser than the program's default, on 3 k-points with a Gaussian smearing of 0.25 eV. Each energy is a single point on 24 k-points, at a smearing of 0.15 eV, with a search for lower electronic states, extrapolated to no smearing. In those the program solves a few k-points and interpolates to the rest, which isn't its default, and the search's trials take a coarser mesh. The other cells' meshes are about as dense. The other methods are such single points on r²SCAN's lowest structures, scaled to their own volume of Cu: PBEsol (360 eV, lengths × 0.9964) and RPBE (360 eV, lengths × 1.0269). Neighbours are an element's atoms up to 1.25 times as far as its nearest. A segregation energy is a form's energy less that of the guest's lowest form in the perfect crystal, so a negative one means that the interface binds it. Whether the guest would dissolve or precipitate isn't tested.", "known_errors": "In our tests on 6 cases at interfaces, twice the area moved the lowest segregation energy by 0.04 eV on average (8% of the mean size, and at most 0.11 eV), and the change in the work of separation by 0.07 eV on average (8% of the mean size, and at most 0.18 eV). Harder searches on other potentials found a form over 0.05 eV lower, in the bulk or at the interface, in none of 20 random cases, and on the faces in 4 of 20. None of those tests had a compound wire or SiO2. ", "lab_check": "Too few measurements could be compared to pass or fail our segregation energies at interfaces. Against the only one, a loosely measured enthalpy at Al's interface with Al₂O₃, r²SCAN bound the guest too weakly, by 57% of the measured size.", "clean_interface": {"method": "r²SCAN", "surface_cells_of_wire_and_partner": [10, 8], "angle_between_their_shortest_lattice_vectors_deg": 5.3, "wire_strain_percent": 0, "partner_principal_strains_percent": [-0.3, -2.3], "wire_thickness_A": 12.6, "partner_thickness_A": 9.0, "wire_atoms_in_a_full_layer": 20, "wire_atoms_added_at_the_interface": 0, "wires_outer_layers": [{"atoms": 20, "spacing_from_the_partners_first_layer_A": 2.25}], "pairs_across_the_interface": {"Cu-W": {"shortest_A": 2.62, "within_3.53_A": {"pairs_per_nm2": 57.8, "mean_A": 2.87}}}, "work_of_separation_J_m2": 3.78, "work_of_parting_one_layer_within_the_wire_J_m2": 3.18, "found_by": "learned potentials' searches over translations and the number of the wire's atoms, with the lowest forms relaxed in r²SCAN. The orientation and termination were chosen, and the interface was kept sharp."}, "in_the_perfect_crystal": [{"form": "in place of Cu", "r²SCAN": {"site_without_the_guest": {"neighbours": "12 Cu at a mean 2.53 Å", "Voronoi_volume_A3": 11.4}, "guest_to_neighbours_A": {"Cu": [2.62, 2.62, 2.62, 2.62, 2.62, 2.62, 2.62, 2.62, 2.62, 2.62, 2.62, 2.62]}, "guest_Voronoi_volume_A3": 12.7, "largest_move_of_the_host_A": 0.09, "guest_Bader_charge_e": 0.35}}], "at_the_interface": [{"form": "in place of Cu, 1.1 Å from the plane", "such_places_per_nm2": 3.61, "r²SCAN": {"site_without_the_guest": {"neighbours": "9 Cu at a mean 2.55 Å and 3 W at a mean 2.75 Å", "Voronoi_volume_A3": 12.4}, "guest_to_neighbours_A": {"Cu": [2.56, 2.57, 2.58, 2.6, 2.64, 2.66, 2.67, 2.71, 2.73], "W": [2.78, 2.86, 2.94]}, "guest_Voronoi_volume_A3": 13.7, "largest_move_of_the_host_A": 0.21, "guest_Bader_charge_e": 0.2, "segregation_energy_eV": -0.24}}, {"form": "in place of Cu, 3.1 Å from the plane", "such_places_per_nm2": 3.61, "r²SCAN": {"site_without_the_guest": {"neighbours": "12 Cu at a mean 2.54 Å", "Voronoi_volume_A3": 11.6}, "guest_to_neighbours_A": {"Cu": [2.59, 2.59, 2.6, 2.62, 2.62, 2.62, 2.63, 2.63, 2.63, 2.64, 2.67, 2.75]}, "guest_Voronoi_volume_A3": 12.9, "largest_move_of_the_host_A": 0.17, "guest_Bader_charge_e": 0.33, "segregation_energy_eV": -0.21}}, {"form": "in place of Cu, 1.1 Å from the plane (the roomiest site)", "such_places_per_nm2": 3.61, "r²SCAN": {"site_without_the_guest": {"neighbours": "9 Cu at a mean 2.55 Å and 3 W at a mean 2.78 Å", "Voronoi_volume_A3": 12.4}, "guest_to_neighbours_A": {"Cu": [2.55, 2.56, 2.6, 2.64, 2.66, 2.66, 2.68, 2.68, 2.69], "W": [2.78, 2.88, 2.97]}, "guest_Voronoi_volume_A3": 13.8, "largest_move_of_the_host_A": 0.22, "guest_Bader_charge_e": 0.21, "segregation_energy_eV": -0.2}}, {"form": "in place of Cu, 1.1 Å from the plane", "such_places_per_nm2": 3.61, "r²SCAN": {"site_without_the_guest": {"neighbours": "9 Cu at a mean 2.54 Å and 3 W at a mean 2.81 Å", "Voronoi_volume_A3": 12.2}, "guest_to_neighbours_A": {"Cu": [2.52, 2.56, 2.58, 2.62, 2.63, 2.64, 2.66, 2.71, 2.72], "W": [2.77, 2.81, 3.07]}, "guest_Voronoi_volume_A3": 13.6, "largest_move_of_the_host_A": 0.32, "guest_Bader_charge_e": 0.21, "segregation_energy_eV": -0.15}}, {"form": "in place of Cu, 3.2 Å from the plane", "such_places_per_nm2": 3.61, "r²SCAN": {"site_without_the_guest": {"neighbours": "12 Cu at a mean 2.54 Å", "Voronoi_volume_A3": 11.5}, "guest_to_neighbours_A": {"Cu": [2.59, 2.59, 2.59, 2.61, 2.62, 2.62, 2.63, 2.64, 2.64, 2.65, 2.65, 2.72]}, "guest_Voronoi_volume_A3": 12.8, "largest_move_of_the_host_A": 0.24, "guest_Bader_charge_e": 0.34, "segregation_energy_eV": -0.14}}, {"form": "in place of Cu, 3.2 Å from the plane (the tightest site)", "such_places_per_nm2": 3.61, "r²SCAN": {"site_without_the_guest": {"neighbours": "12 Cu at a mean 2.53 Å", "Voronoi_volume_A3": 11.4}, "guest_to_neighbours_A": {"Cu": [2.57, 2.59, 2.59, 2.6, 2.61, 2.62, 2.62, 2.62, 2.63, 2.66, 2.66, 2.66]}, "guest_Voronoi_volume_A3": 12.7, "largest_move_of_the_host_A": 0.2, "guest_Bader_charge_e": 0.34, "segregation_energy_eV": -0.03}}], "lowest_form": {"segregation_energy_eV": {"r²SCAN": -0.24, "PBEsol": -0.18, "RPBE": -0.35}, "agreement": "The methods agree on the sign. In r²SCAN, PBEsol and RPBE the interface binds the guest. They span 0.17 eV, or 49% of the largest."}, "cohesion": {"method": "The cell is parted between its two materials by 13 Å of vacuum, with a dipole correction, and relaxed. The change in the work of separation is the guest's energy on the faces less that in its lowest form at the interface (Rice and Wang's measure), so a positive one strengthens it and a negative one embrittles it. This is ideal brittle parting, with no plasticity, and it matters only as far as the guest gathers there. r²SCAN relaxed 2 of the potential's forms on the faces. The two materials stay joined at the cell's second interface.", "lab_check": "This sort missed its lab check, of the sign of a guest's effect on adhesion. With the guest in the lowest form that counted on either face, r²SCAN (in some cases r²SCAN+rVV10) had the right sign in 12 of 13 cases where it lowers a measured adhesion, and in 6 of 11 where it raises one (3 of 11 before we found values on oxides' faces unsound, and stopped counting them). With the guest kept on the wire's face those were 9 of 13 and 9 of 11. Most of the measurements are loose, and a bare face can be far more reactive than a real one.", "doubts": ["Some of these results are doubtful; see the notes after them."], "with_the_guest_on_the_face_of_the_wire": {"form": "in place of Cu, 0.6 Å beyond the outermost plane of the face of Cu", "r²SCAN": {"site_without_the_guest": {"neighbours": "9 Cu at a mean 2.52 Å"}, "guest_off_that_site_A": 0.6, "guest_to_neighbours_A": {"Cu": [2.64, 2.64, 2.64, 2.64, 2.65, 2.65, 2.98, 2.99, 3.0]}, "largest_move_of_the_host_A": 0.06, "guest_Bader_charge_e": 0.22, "change_in_work_function_eV": -0.06, "segregation_energy_eV": -1.52}, "change_in_work_of_separation_eV_per_guest": {"r²SCAN": -1.28, "PBEsol": -1.27, "RPBE": -0.86}, "at_this_coverage": {"r²SCAN": {"J_m2": -0.19, "percent_of_the_clean_work": -4.9}}, "agreement": "The methods agree on the sign. In r²SCAN, PBEsol and RPBE it lowers the work of this parting, which isn't the easiest. They span 0.42 eV, or 33% of the largest."}, "with_the_guest_on_the_face_of_the_other_material": {"form": "added, 2.2 Å beyond the outermost plane of the face of W", "r²SCAN": {"guest_to_neighbours_A": {"W": [2.77, 2.77, 3.08, 3.08]}, "largest_move_of_the_host_A": 0.08, "guest_Bader_charge_e": -0.03, "change_in_work_function_eV": -0.08, "segregation_energy_eV": -1.63}, "change_in_work_of_separation_eV_per_guest": {"r²SCAN": -1.39, "PBEsol": -1.31}, "at_this_coverage": {"r²SCAN": {"J_m2": -0.2, "percent_of_the_clean_work": -5.3}}}, "notes_on_the_results": {"doubts": ["The clean Cu parts more easily within itself, so this isn't where the joint would break, and its own atoms may also gain by staying on the other face."]}}, "structure": {"about": "The lowest form at the interface, relaxed in r²SCAN, in Å, from the guest outwards. The interface is normal to z.", "cell": [[0.0, 8.758, 0.0], [-12.641, 0.0, 0.0], [0.0, 0.73, 21.605]], "atoms": "Sn 0.00 0.00 0.00; Cu 1.37 2.17 0.06; Cu 1.32 0.45 -2.16; Cu -1.35 0.47 -2.14; Cu -1.36 2.22 0.10; Cu 2.63 -0.28 -0.05; Cu -2.65 -0.17 0.00; Cu -1.34 -2.31 0.05; Cu 1.32 -2.36 0.01; Cu -0.02 -1.77 -2.09; W 0.09 -1.52 2.32; W -1.51 0.70 2.32; W 1.69 0.72 2.29; Cu -0.02 2.64 -2.02; W 0.09 2.88 2.29; Cu -2.58 -1.77 -2.08; Cu 2.55 -1.80 -2.11; W -3.06 -1.48 2.26; Cu 3.82 1.76 -0.07; W 3.25 -1.46 2.24; Cu 2.55 2.60 -2.11; Cu -2.59 2.63 -2.07; Cu -3.85 1.87 -0.06; Cu -0.03 1.14 -4.14; Cu 0.01 4.34 0.08; Cu 3.82 0.35 -2.15; Cu -3.87 0.38 -2.12; Cu 1.23 -1.07 -4.15; Cu -1.30 -1.06 -4.13; W 0.09 0.71 4.53; W -1.49 -3.69 2.28; Cu -3.85 -2.50 -0.05; Cu -1.30 -3.94 -2.03; Cu 3.82 -2.60 -0.06; Cu 1.26 -3.95 -2.06; W 1.67 -3.68 2.26; W -3.07 2.91 2.25; Cu 2.59 4.15 -0.04; W 3.26 2.93 2.23; Cu -2.61 4.24 0.01; W -1.49 -1.49 4.52; Cu 2.52 1.12 -4.19; Cu -2.58 1.13 -4.16; W 1.68 -1.48 4.51; Cu 5.07 -0.55 -0.02; Cu -5.09 -0.48 -0.05; W -4.64 0.75 2.23; Cu -0.03 -3.25 -4.11; W 4.83 0.77 2.23; Cu 1.23 3.31 -4.12; Cu -1.30 3.32 -4.10; W -3.07 0.72 4.51; W -1.49 2.90 4.52; W 3.25 0.73 4.49; W 1.68 2.91 4.51; Cu 3.77 -1.10 -4.20; Cu -3.83 -1.08 -4.17; Cu 5.06 -1.87 -2.14; W 0.09 -3.68 4.52; Cu -5.11 -1.86 -2.14; Cu -2.56 -3.26 -4.12; Cu 2.50 -3.28 -4.16; Cu -3.86 -4.00 -2.11; Cu 3.81 -4.03 -2.14; Cu 5.06 2.51 -2.14; Cu -5.11 2.52 -2.14; Cu -0.05 -0.32 -6.19; W -4.64 -3.63 2.23; Cu 5.06 3.83 -0.02; Cu -5.08 3.90 -0.05; W 4.84 -3.62 2.23; Cu 6.31 1.62 -0.01; Cu 3.77 3.28 -4.20; Cu -3.84 3.30 -4.17; W -3.07 -3.66 4.50; Cu 1.21 1.86 -6.20; Cu -1.31 1.87 -6.19; W -4.65 -1.45 4.48; W 3.25 -3.65 4.49; Cu 6.29 0.31 -2.14; Cu 5.03 1.08 -4.22; Cu -5.10 1.09 -4.20; Cu 2.47 -0.35 -6.23; Cu -2.57 -0.33 -6.20; W 4.83 -1.44 4.48; W -6.22 -1.42 2.23; Cu 1.21 -2.52 -6.19; Cu -1.31 -2.51 -6.18; Cu 6.31 -2.76 -0.01; W 0.09 -1.48 6.77; W -1.49 0.71 6.77; W 1.68 0.72 6.77; W -4.65 2.93 4.49; W 4.83 2.94 4.48; W -6.22 2.96 2.24; Cu 5.03 -3.30 -4.21; W 0.09 2.90 6.77; Cu -5.10 -3.29 -4.20; Cu -0.05 4.06 -6.17; Cu 3.75 1.82 -6.26; Cu -3.83 1.84 -6.23; W -3.07 -1.47 6.76; W 3.25 -1.45 6.75; Cu 6.28 -1.11 -4.21; W -6.23 0.75 4.47; Cu 3.74 -2.56 -6.25; Cu -3.83 -2.54 -6.22; Cu 6.29 -4.07 -2.14; Cu 2.47 4.03 -6.21; Cu -2.56 4.05 -6.19; W -1.49 -3.67 6.77; W 1.67 -3.66 6.77; W -3.07 2.91 6.76; Cu 5.01 -0.39 -6.28; W 3.25 2.93 6.75; Cu -5.10 -0.37 -6.26; W -4.65 0.74 6.75; Cu 6.29 3.27 -4.22; W 4.83 0.75 6.74; Cu 1.18 0.43 -8.25; Cu -1.31 0.46 -8.26; Cu -0.07 -1.73 -8.25; W -6.23 -3.63 4.48; Cu -0.07 2.65 -8.25; Cu 2.44 -1.82 -8.27; Cu -2.56 -1.76 -8.25; W -4.65 -3.64 6.75; Cu 5.01 3.99 -6.28; Cu 2.44 2.56 -8.27; Cu -5.10 4.01 -6.26; Cu -2.56 2.62 -8.25; W 0.09 0.69 9.01; W 4.83 -3.63 6.74; Cu 6.27 1.80 -6.29; Cu 3.72 0.31 -8.31; Cu -3.82 0.37 -8.27; Cu 1.18 -3.95 -8.24; Cu -1.31 -3.92 -8.25; Cu 6.27 -2.58 -6.28; W -1.49 -1.50 9.01; W 1.67 -1.47 9.01; W -6.23 -1.44 6.74; W -3.07 0.72 9.01; W -1.49 2.88 9.01; W 3.25 0.75 8.99; W 1.67 2.90 9.01; W -6.23 2.94 6.74; W 0.09 -3.69 9.01; Cu 4.99 -1.91 -8.34; Cu -5.10 -1.88 -8.31; Cu -3.82 -4.01 -8.27; Cu 3.72 -4.07 -8.30; Cu 4.99 2.47 -8.34; Cu -5.10 2.50 -8.31; W -3.07 -3.66 9.01; W -4.65 -1.44 8.99; W 3.25 -3.63 8.99; W 4.83 -1.42 8.97; Cu 1.20 -0.96 -10.32; Cu 6.27 0.28 -8.34; Cu -0.06 1.33 -10.37; Cu -1.34 -0.85 -10.37; W -4.65 2.94 8.99; W 4.83 2.96 8.97; Cu 2.45 1.06 -10.31; Cu -2.60 1.23 -10.32; Cu -0.06 -3.04 -10.37; Cu 1.20 3.42 -10.32; W -6.23 0.77 8.97; Cu -1.34 3.52 -10.37; Cu -3.85 -1.12 -10.31; Cu 3.70 -1.29 -10.37; Cu -2.60 -3.15 -10.32; Cu 2.45 -3.31 -10.31; Cu 6.27 -4.10 -8.34; Cu 3.70 3.09 -10.37; Cu -3.85 3.25 -10.31; W -6.23 -3.61 8.97; Cu 4.97 0.79 -10.43; Cu -5.10 0.90 -10.37; Cu -5.10 -3.48 -10.37; Cu 4.97 -3.59 -10.43; Cu 6.27 -1.40 -10.43; Cu 6.27 2.98 -10.43"}, "run_times": ["relaxations with the learned potential PET-MAD, which propose the guest's sites, 3 runs (108 to 184 atoms): 125 to 384 s each on 16 vCPUs (AMD EPYC, Intel Xeon).", "r²SCAN relaxation, 4 runs (108 to 109 atoms): 87 to 368 s each on 8 vCPUs (AMD EPYC).", "r²SCAN single point, with a search for lower electronic states, in the DFT code, 2 runs (108 to 184 atoms): 354 to 1,943 s each on 16 vCPUs (AMD EPYC, Intel Xeon).", "r²SCAN single point, with a search for lower electronic states, in the DFT code (108 atoms): 37 s on one H200.", "PBEsol stresses of the perfect crystal, for its lattice, in the DFT code (1 atoms): 4 s on 16 vCPUs (AMD EPYC).", "PBEsol single point, with a search for lower electronic states, in the DFT code, 2 runs (108 atoms): 315 to 319 s each on 8 vCPUs (AMD EPYC).", "RPBE stresses of the perfect crystal, for its lattice, in the DFT code (1 atoms): 5 s on 16 vCPUs (AMD EPYC).", "RPBE single point, with a search for lower electronic states, in the DFT code, 2 runs (108 atoms): 418 to 466 s each on 8 vCPUs (AMD EPYC).", "r²SCAN relaxation, 9 runs (184 atoms): 219 to 449 s each on 16 vCPUs (AMD EPYC, Intel Xeon, Intel Xeon 6975P-C).", "r²SCAN single point, with a search for lower electronic states, in the DFT code, 8 runs (184 to 185 atoms): 53 to 86 s each on one H100.", "PBEsol single point, with a search for lower electronic states, in the DFT code, 4 runs (184 to 185 atoms): 31 to 42 s each on one H100.", "PBEsol single point, with a search for lower electronic states, in the DFT code (184 atoms): 606 s on 16 vCPUs (AMD EPYC).", "RPBE single point, with a search for lower electronic states, in the DFT code, 4 runs (184 to 185 atoms): 26 to 39 s each on one H100.", "RPBE single point, with a search for lower electronic states, in the DFT code (184 atoms): 711 s on 16 vCPUs (AMD EPYC).", "r²SCAN relaxation, 3 runs (184 to 185 atoms): 15 to 18 s each on one H100.", "r²SCAN single point, with a search for lower electronic states, in the DFT code (184 atoms): 1,166 s on 32 vCPUs (AMD EPYC)."]}